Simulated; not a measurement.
{"formula": "YFe2CP", "space_group": "Cmcm", "property": "magnetic moments under pressure", "method": {"name": "r²SCAN, from cells of slightly less and more volume with the shape and atoms relaxed, at 0 K", "program": "dft", "known_error": "In our tests of r²SCAN on three strongly magnetic metals, the net moment's fall with pressure was within 12% of the measured one in two of them, but three times too small in YFe₂, and in 29 crystals whose d ln m/d ln V was 1 or more, another meta-GGA found no magnetic order in half, and typically differed by a factor of two in the rest."}, "notes": ["The remaining notes are on the crystal's structure and ground state.", "r²SCAN puts the magnetic metals Cr, Fe and Co too low in energy beside many of their compounds, so one that has been made can seem unstable, most of all where that element is among its competing phases.", "r²SCAN can give a metal moments that are too large, or that the real one lacks, and can choose the wrong order."], "structure": {"cell": {"a": 3.582, "b": 10.696, "c": 6.936}, "sites": [["Y", "4c", 0, 0.4595, 0.25], ["Fe", "8f", 0, 0.1671, 0.0547], ["C", "4a", 0, 0, 0], ["P", "4c", 0, 0.7349, 0.25]], "relaxed_in": "r²SCAN", "starting_structure": "a calculated one from the Alexandria database"}, "values": {"log_moment_slope_with_log_volume": 1.67, "hydrostatic_bulk_modulus_GPa": 135}, "ground_state": {"method": "r²SCAN", "program": "dft", "energy_above_hull_meV_per_atom": 115, "magnetic_order": "antiferromagnetic"}, "notes_on_the_results": {"notes": ["With 2% less and more volume (steps of 0.02 in ln V), and the shape and atoms relaxed, in the same magnetic order, the pressure changes by +2.80 and −2.58 GPa, which is a bulk modulus of 135 GPa. Each 1% of volume changes a by 0.27%, b by 0.34% and c by 0.38%.", "The integral of the spin density's size, which is 1.04 μB per atom, changes by −3.47% when squeezed and by +3.23% when stretched, so d ln m/d ln V is 1.67."]}, "run_times": {"this_property": ["r²SCAN relaxation in a fixed cell, 6 runs (20 atoms, 336 k-points, spin-polarised): from 37 s (1 step) to 1.8 min (5 steps) on 16 vCPUs (AMD EPYC), summing to 7.1 min."]}}